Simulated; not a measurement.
{"formula": "Cu2HgSnS4", "space_group": "I-42m", "property": "point defect", "of": {"defect": "F on S's site"}, "method": {"name": "r²SCAN supercell at one k-point, searched from several starting structures in PBEsol, corrected for its size, and set against HSE06's band edges", "program": "VASP 6.6.1, with our DFT code for the band edges and the permittivity, and pydefect 0.10.1 for the correction", "known_error": "Twenty donors' levels were 0.15 eV from measured ones on average, but the seven deeper than 0.1 eV were 0.4 off and the worst 1.4; formation energies were 0.5 eV off for Schottky and Frenkel pairs, nearly all in halides, and a like calculation of neutral oxygen vacancies was 0.8 eV off; those tests had no host whose gap r²SCAN closes."}, "notes": ["F₂ is taken as no richer than at 1000 K and 1 bar, and all else is at 0 K.", "The remaining notes are on the crystal's structure and ground state.", "r²SCAN puts Cu's and Ag's filled d levels too high, so such a compound's gap is typically 0.6 to 1.1 eV too narrow, and can close."], "caution": "Some of these results are doubtful; see the notes after them.", "values": {"host_band_gap_eV": 0.69, "stable_charges": [1, -1], "further_charges_may_be_stable": true, "transition_levels": [{"charges": "+1/-1", "above_valence_band_eV": 0.68, "below_conduction_band_eV": 0.01}], "formation_energy_with_fermi_level_at_valence_band_top_eV": {"+1": 0.64, "-1": 2.0}, "formation_energy_with_fermi_level_in_mid_gap_eV": 0.99, "growth_for_these_energies": {"favours_the_defect": "most", "chemical_potentials_from_elements_at_0_K_eV": {"F": -3.35, "S": -0.48}, "in_equilibrium_with": ["the phases into which the crystal would decompose, in its place", "elemental Hg", "solid HgS from the Materials Project", "solid Cu₃SnS₄ from Alexandria", "solid Sn₇F₁₆ (structure by analogy)"]}}, "structure": {"cell": {"a": 5.587, "c": 10.934}, "sites": [["Cu", "4d", 0, 0.5, 0.25], ["Hg", "2a", 0, 0, 0], ["Sn", "2b", 0, 0, 0.5], ["S", "8i", 0.2399, 0.2399, 0.3588]], "relaxed_in": "r²SCAN", "starting_structure": "a calculated one from the Materials Project"}, "ground_state": {"method": "r²SCAN", "program": "our DFT code", "energy_above_hull_meV_per_atom": 6, "magnetic_order": "none"}, "notes_on_the_results": {"notes": ["Charges from +1 to −1 were calculated, in a supercell of 48 atoms whose images lie 10.4 Å apart. There, at one mean-value k-point, away from Γ, VASP relaxed nine defect structures with PBEsol, and then, with r²SCAN, the best at each charge that the defect held. A relaxation stops, often at its first step in the second functional, once it is predicted to gain under 4 meV more in the first or 8 meV in the second, and that gain is counted. One that runs out of steps may have up to 50 meV left. The size correction (after Kumagai and Oba) uses a static permittivity of 18.3 to 18.4 by axis, from our DFT code's perturbation theory with r²SCAN. That functional gives this crystal next to no gap, so the permittivity is a rough one, from a coarse k-mesh that avoids the points of high symmetry.", "Aligned by the mean electrostatic potential, HSE06's valence-band top lies 0.58 eV below r²SCAN's, and its conduction-band bottom 0.12 eV above r²SCAN's, whose gap is 0.00 eV with the supercell's settings. Since its bands meet or nearly do, r²SCAN's edges needn't be the same states as HSE06's, so whatever rests on them is rough. Spin–orbit coupling is left out, and may narrow that gap by up to a few tenths of an eV. Unless it is said below, a deep level stays put while those edges move, so its depth changes by that edge's shift.", "The level (+1/−1) takes more than one electron at once, but there the charge 0 lies 0.01 eV higher by a hydrogen-like estimate, so near that a negative U isn't shown.", "At a charge of +1, it has 1 Sn at 1.98 Å, where S had 2 Cu at 2.31 Å, 1 Sn at 2.44 Å and 1 Hg at 2.57 Å, and lies 0.7 Å off the site. At a charge of −1, it has 1 Sn at 2.25 Å and 2 Cu at 2.27 to 2.32 Å, where S had 2 Cu at 2.31 Å, 1 Sn at 2.44 Å and 1 Hg at 2.57 Å, and lies 0.9 Å off the site.", "These energies put the crystal 6 meV per atom above its competing phases of other formulas, which is within the functional's error, so it is taken as level with them, which narrows the chemical potentials' range or fixes them.", "The level (+1/−1) lies so near the conduction-band bottom that the charge −1 may not be stable. Only the nearest neighbours are listed, so longer bonds may be left out."]}, "run_times": {"this_property": ["Our DFT code, r²SCAN single point (8 atoms, 75 k-points): 6 s on 4 vCPUs (AMD EPYC).", "Our DFT code, HSE06 single point with band energies, 2 runs (8 atoms, 5×5×5 k-mesh): 45 s (bands at 1 k-point) and 64 s (bands at 3 k-points) on 16 vCPUs (AMD EPYC).", "Our DFT code, HSE06 single point (8 atoms, 5×5×5 k-mesh): 38 s on 16 vCPUs (AMD EPYC).", "Our DFT code, r²SCAN single point with band energies (8 atoms, 147 k-points, bands at 4 k-points): 13 s on 4 vCPUs (Intel Xeon).", "Our DFT code, r²SCAN DFPT permittivity and Born charges with their ground state (8 atoms, 75 k-points): 9.5 min on 4 vCPUs (AMD EPYC).", "Our DFT code, r²SCAN DFPT Γ-point phonons with their ground state (8 atoms, 75 k-points): 7.8 min on 16 vCPUs (AMD EPYC).", "pydefect, finite-size charge corrections, 9 runs: 2 to 3 s each on 4 vCPUs (AMD EPYC), summing to 20 s.", "Its runs, timed or not, include those on the perfect crystal, and any on an element, but not those behind its hull of competing phases."]}}